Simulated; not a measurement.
{"formula": "SrCaCuO3", "space_group": "Imm2", "property": "infrared spectrum", "method": {"name": "r²SCAN, from the harmonic vibrations at Γ and the Born charges, with those charges from Berry phases, and with the electronic permittivity in HSE06", "program": "dft", "known_error": "In our tests of r²SCAN on 200 measured infrared and Raman lines of 41 crystals, half of the frequencies were within 1.6% and nine in ten within 7%, soft ones worst, but no intensity was compared with a measurement; none of those tests was on a magnet."}, "notes": ["In our tests HSE06's electronic permittivity was 5% below the measured one in MnO, and 7 to 25% below PBEsol+U's in four oxides.", "Only a few kinds of bond are examined in naming a mode's motion, so it may also stretch others.", "The magnetic order has less symmetry than the atoms, and the modes are averaged over its domains, so any splitting that it causes is left out.", "The lines are at their harmonic, transverse frequencies. Stability away from Γ wasn't calculated. Intensities are areas, averaged over directions and for a mole of the formula as it's written. A relative one has the largest as 100. Brackets give the direction of the field that is absorbed. Only the main shares of the kinetic energy are given.", "The remaining notes are on the crystal's structure and ground state.", "r²SCAN can choose the wrong magnetic order, or give one to a crystal that really has none."], "caution": "Some of these results are doubtful; see the notes after them.", "values": {"infrared_active_lines": 15, "strongest_line_cm-1": 399, "its_intensity_km_per_mol": 579, "total_intensity_km_per_mol": 3425, "highest_polar_longitudinal_frequency_cm-1": 660, "lines": [{"frequency_cm-1": 115, "symmetry": "B1 (∥ a)", "relative_intensity": 33, "raman_active": true, "kinetic_energy": "O 79%"}, {"frequency_cm-1": 145, "symmetry": "B1 (∥ a)", "relative_intensity": 5, "raman_active": true, "kinetic_energy": "Ca 56%, Sr 37%"}, {"frequency_cm-1": 155, "symmetry": "B2 (∥ b)", "relative_intensity": 0, "raman_active": true, "kinetic_energy": "Sr 48%, Ca 46%"}, {"frequency_cm-1": 173, "symmetry": "B2 (∥ b)", "relative_intensity": 49, "raman_active": true, "kinetic_energy": "Ca 37%, Cu 30%, O 20%"}, {"frequency_cm-1": 183, "symmetry": "B1 (∥ a)", "relative_intensity": 6, "raman_active": true, "kinetic_energy": "Cu 54%, Ca 20%, O 18%"}, {"frequency_cm-1": 223, "symmetry": "A1 (∥ c)", "relative_intensity": 25, "raman_active": true, "kinetic_energy": "Sr 52%, Cu 38%"}, {"frequency_cm-1": 250, "symmetry": "B1 (∥ a)", "relative_intensity": 5, "raman_active": true, "kinetic_energy": "O 96%"}, {"frequency_cm-1": 266, "symmetry": "A1 (∥ c)", "relative_intensity": 22, "raman_active": true, "kinetic_energy": "Ca 81%"}, {"frequency_cm-1": 307, "symmetry": "B1 (∥ a)", "relative_intensity": 85, "raman_active": true, "kinetic_energy": "O 82%"}, {"frequency_cm-1": 307, "symmetry": "B2 (∥ b)", "relative_intensity": 25, "raman_active": true, "kinetic_energy": "O 81%, Cu 19%"}, {"frequency_cm-1": 350, "symmetry": "B2 (∥ b)", "relative_intensity": 73, "raman_active": true, "kinetic_energy": "O 89%"}, {"frequency_cm-1": 399, "symmetry": "A1 (∥ c)", "relative_intensity": 100, "raman_active": true, "kinetic_energy": "O 75%, Cu 24%"}, {"frequency_cm-1": 441, "symmetry": "A1 (∥ c)", "relative_intensity": 27, "raman_active": true, "kinetic_energy": "O 97%", "motion": "stretches Cu–O"}, {"frequency_cm-1": 541, "symmetry": "A1 (∥ c)", "relative_intensity": 50, "raman_active": true, "kinetic_energy": "O 95%", "motion": "stretches Cu–O"}, {"frequency_cm-1": 584, "symmetry": "B2 (∥ b)", "relative_intensity": 87, "raman_active": true, "kinetic_energy": "O 88%", "motion": "stretches Cu–O"}]}, "structure": {"cell": {"a": 3.383, "b": 3.858, "c": 12.383}, "sites": [["Sr", "2a", 0, 0, 0], ["Ca", "2a", 0, 0, 0.2963], ["Cu", "2a", 0, 0, 0.6493], ["O", "2a", 0, 0, 0.4892], ["O", "2a", 0, 0, 0.8042], ["O", "2b", 0, 0.5, 0.6551]], "relaxed_in": "r²SCAN", "starting_structure": "a calculated one from the Materials Project"}, "ground_state": {"method": "r²SCAN", "program": "dft", "energy_above_hull_meV_per_atom": 20, "magnetic_order": "antiferromagnetic"}, "notes_on_the_results": {"notes": ["By symmetry, the optical modes are 5A1 + 5B1 + 5B2, seen in both Raman and infrared spectra.", "The second strongest line, at 584 cm⁻¹, is 87% as strong as the strongest, so a small error could make them change places.", "The Born charges, as means over directions and each element's atoms, are 2.48 for Sr, 2.42 for Ca, 1.47 for Cu and −2.12 for O. A line's dipole needn't follow from the mean Born charges, since their principal values run from 0.14 to 2.49 for Cu and from −3.14 to −1.40 for O.", "The remaining notes are on the crystal's structure and ground state.", "Without a U, the gap in r²SCAN of a compound with moments on an open d shell can be several times too narrow."]}, "run_times": {"this_property": ["r²SCAN finite-difference Γ-point phonons with their ground state (12 atoms, 144 k-points, spin-polarised): 5.7 min on 16 vCPUs (Intel Xeon).", "r²SCAN single point with Berry-phase polarisation, 19 runs (12 atoms, 8×8×8 k-mesh, spin-polarised): 26 s to 1.8 min each on 16 vCPUs, summing to 23 min.", "HSE06 single point (12 atoms, 60 k-points, spin-polarised): 38 s on 16 vCPUs (Intel Xeon).", "HSE06 DFPT permittivity and Born charges with their ground state (12 atoms, 60 k-points, further k-points of its own for the field's response, spin-polarised): 6.3 min on 32 vCPUs (Intel Xeon).", "Together these used 11 vCPU-hours."]}}